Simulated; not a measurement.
{"formula": "ScNi6Cu6", "space_group": "Immm", "property": "electric field gradients and quadrupole couplings", "method": {"name": "r²SCAN", "program": "our DFT code", "known_error": "In our tests on 74 crystals, 83 quadrupole couplings of various elements lay typically 10% from the measured ones, and within 25% four times in five, though small ones can be far off."}, "notes": ["The gradients are for atoms at rest. Vzz is the tensor's principal value of largest size. A coupling is the size of eQVzz/h, for the isotope's tabulated quadrupole moment Q (Stone, IAEA, INDC(NDS)-0833, 2021). A site's number counts its element's sites in the structure's order."], "caution": "Some of these results are doubtful; see the notes after them.", "structure": {"cell": {"a": 4.646, "b": 8.154, "c": 8.158}, "sites": [["Sc", "2a", 0, 0, 0], ["Ni", "4j", 0.5, 0, 0.2181], ["Ni", "8k", 0.25, 0.25, 0.25], ["Cu", "4g", 0, 0.3527, 0], ["Cu", "4h", 0, 0.2867, 0.5], ["Cu", "4i", 0, 0, 0.3492]], "relaxed_in": "r²SCAN", "starting_structure": "a calculated one from the Alexandria database"}, "values": {"sites": {"Sc": {"Vzz_1e21_V_per_m2": 0.59, "asymmetry": 0.87, "isotope": "45Sc", "quadrupole_coupling_size_MHz": 3.16, "highest_NQR_line_MHz": 0.621}, "Ni1": {"Vzz_1e21_V_per_m2": 2.32, "asymmetry": 0.53, "isotope": "61Ni", "quadrupole_coupling_size_MHz": 9.11, "highest_NQR_line_MHz": 4.76}, "Ni2": {"Vzz_1e21_V_per_m2": 2.72, "asymmetry": 0.74, "isotope": "61Ni", "quadrupole_coupling_size_MHz": 10.7, "highest_NQR_line_MHz": 5.81}, "Cu1": {"Vzz_1e21_V_per_m2": -2.52, "asymmetry": 0.76, "Vzz_axis": "along c", "isotope": "63Cu", "quadrupole_coupling_size_MHz": 13.4, "highest_NQR_line_MHz": 7.32}, "Cu2": {"Vzz_1e21_V_per_m2": -3.91, "asymmetry": 0.35, "Vzz_axis": "along c", "isotope": "63Cu", "quadrupole_coupling_size_MHz": 20.8, "highest_NQR_line_MHz": 10.6}, "Cu3": {"Vzz_1e21_V_per_m2": 2.15, "asymmetry": 0.43, "Vzz_axis": "along c (towards a neighbouring Cu)", "isotope": "63Cu", "quadrupole_coupling_size_MHz": 11.5, "highest_NQR_line_MHz": 5.9}}}, "ground_state": {"method": "r²SCAN", "program": "our DFT code", "energy_above_hull_meV_per_atom": 63, "magnetic_order": "none"}, "notes_on_the_results": {"notes": ["By Löwdin's projections, Cu1's d orbitals hold 9.77 electrons, and dxy + dx²−y² − (dxz + dyz)/2 − dz² is +0.03, with z along the axis of Vzz; Cu2's d orbitals hold 9.74 electrons, and dxy + dx²−y² − (dxz + dyz)/2 − dz² is +0.03, with z along the axis of Vzz; Cu3's d orbitals hold 9.77 electrons, and dxy + dx²−y² − (dxz + dyz)/2 − dz² is −0.02, with z along the axis of Vzz. These counts move charge from anions to cations, so they compare only between sites with like neighbours, and to about 0.03 electron. A positive imbalance makes Vzz more positive, but uneven p orbitals, which aren't counted, often outweigh it.", "The gradient at Ni1 and Ni2 is less sure than the known error says. In our repeats of gradients over 0.3 × 10²¹ V/m² that passed our other checks, our DFT code's and VASP's sizes differed by over a quarter at 17 of 48 sites of Ni and 12 of 44 of Ir, against 4% of all others.", "At Sc, Ni1 and Ni2, a coarser mesh of k-points may change the gradient by up to a quarter, or by 0.04 × 10²¹ V/m² where it is small.", "Where the asymmetry is near 1, Vzz's sign and axis say little."]}, "run_times": {"this_property": ["Our DFT code, r²SCAN single point with electric field gradients, 2 runs (13 atoms): 10 s (576 k-points) and 29 s (1,215 k-points) on 16 vCPUs.", "Our DFT code, r²SCAN single point (13 atoms, 576 k-points): 28 s on 16 vCPUs (Intel Xeon).", "Together these used 18 vCPU-minutes."]}}